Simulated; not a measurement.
{"formula": "MgHf2In3", "space_group": "Cmmm", "property": "electric field gradients and quadrupole couplings", "method": {"name": "r²SCAN", "program": "dft", "known_error": "In our tests on 74 crystals, 83 quadrupole couplings of various elements lay typically 10% from the measured ones, and within 25% four times in five, though small ones can be far off."}, "notes": ["The gradients are for atoms at rest. Vzz is the tensor's principal value of largest size. A coupling is the size of eQVzz/h, for the isotope's tabulated quadrupole moment Q (Stone, IAEA, INDC(NDS)-0833, 2021). A site's number counts its element's sites in the structure's order.", "Spin–orbit coupling is left out, which can move the gradients at and beside Hf and In. In our tests it moved some heavy elements' by next to nothing, and Bi's in Bi₂Se₃ by over half."], "caution": "Some of these results are doubtful; see the notes after them.", "structure": {"cell": {"a": 4.195, "b": 13.65, "c": 4.467}, "sites": [["Mg", "2a", 0, 0, 0], ["Hf", "4j", 0, 0.1633, 0.5], ["In", "2c", 0.5, 0, 0.5], ["In", "4i", 0, 0.3301, 0]], "relaxed_in": "r²SCAN", "starting_structure": "a guess, made by putting other elements into another crystal's structure, and relaxing or resizing it with learned potentials"}, "values": {"sites": {"Mg": {"Vzz_1e21_V_per_m2": 1.38, "asymmetry": 0.63, "isotope": "25Mg", "quadrupole_coupling_size_MHz": 6.66, "highest_NQR_line_MHz": 1.87}, "Hf": {"Vzz_1e21_V_per_m2": 9.91, "asymmetry": 0.29, "isotope": "177Hf", "quadrupole_coupling_size_MHz": 808, "highest_NQR_line_MHz": 172}, "In1": {"Vzz_1e21_V_per_m2": -15.4, "asymmetry": 0.94, "Vzz_axis": "along a", "isotope": "115In", "quadrupole_coupling_size_MHz": 288, "highest_NQR_line_MHz": 44.3}, "In2": {"Vzz_1e21_V_per_m2": 12.6, "asymmetry": 0.53, "Vzz_axis": "along b", "isotope": "115In", "quadrupole_coupling_size_MHz": 234, "highest_NQR_line_MHz": 38.2}}}, "ground_state": {"method": "r²SCAN", "program": "dft", "energy_above_hull_meV_per_atom": 0, "magnetic_order": "none"}, "notes_on_the_results": {"notes": ["By Löwdin's projections, In1's p orbital along the axis of Vzz holds 1.06 electrons, and the two across it 0.75 each on average; In2's p orbital along the axis of Vzz holds 0.72 electrons, and the two across it 0.88 each on average. These counts move charge from anions to cations, so they compare only between sites with like neighbours, and to about 0.03 electron. In our tests such counts followed large changes of a gradient, but not always those of about 10%.", "At Mg and Hf, a coarser mesh of k-points may change the gradient by up to a quarter, or by 0.04 × 10²¹ V/m² where it is small.", "Where the asymmetry is near 1, Vzz's sign and axis say little."]}, "run_times": {"this_property": ["r²SCAN single point with electric field gradients (6 atoms, 3,234 k-points): 21 s on 16 vCPUs (AMD EPYC).", "r²SCAN single point with electric field gradients (6 atoms, 1,500 k-points): 34 s on 4 vCPUs (AMD EPYC).", "r²SCAN single point (6 atoms, 672 k-points): 27 s on 4 vCPUs (AMD EPYC).", "Together these used 9.7 vCPU-minutes."]}}